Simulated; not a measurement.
{"formula": "Ni6IrZn2", "space_group": "C2/m", "property": "orbital make-up of the electronic states", "method": {"name": "r²SCAN, with Löwdin's projections of the states", "program": "our DFT code", "known_error": "In our tests on 61 crystals, our DFT code and VASP agreed within 0.05 eV on a centre and 1 point on a share nine times in ten, but another choice of orbitals often changes a share by 10 to 60% of itself, and typically moves a centre by 0.1 eV, or by 0.3 for an early metal's d and 0.7 for a metal's p."}, "notes": ["Our DFT code projects the states on free atoms' orbitals, made orthogonal by Löwdin's method, and our own script averages over energy, so counts and shares are approximate.", "A shell's centre is the mean energy of the middle 80% of its filled states, over all its element's atoms, and its marks are the means around their 10% and 90% points. Its count includes its share of the bonds, so a formally empty shell has one too.", "In our tests against measurement (in arXiv:1505.05245 and arXiv:2007.11150), r²SCAN put the d states of Zn and Cd 1.6 to 3.2 eV too high.", "Energies are from the Fermi level, and states are counted down to −12 eV, or −17 for Zn 3d. A shell may have gaps between its marks, so its centre is a mean and needn't be a level. Weight in a distant band can pull a mark far out, and the centre too.", "Densities of states are of both spins, and are converged to about 5%, except beside narrow peaks and in dips. Those at the Fermi level are averaged over about 0.1 eV, so beside a steep edge they take in its tail.", "The rest of the states lies in shells that aren't named, such as most elements' outer s, or in no orbital, as between the atoms. Most metals' empty p shells aren't projected on, so their neighbours' counts and shares take in part of that weight.", "These states are calculated without spin–orbit coupling, which would split Ir 5d."], "caution": "The crystal's structure or ground state is in some doubt; see the notes after the results.", "values": {"filled_shells": {"Ni 3d": {"electrons_per_atom": 8.9, "centre_eV": -1.78, "lower_mark_eV": -3.7, "upper_mark_eV": -0.5}, "Ir 5d": {"electrons_per_atom": 8.0, "centre_eV": -3.97, "lower_mark_eV": -6.2, "upper_mark_eV": -0.8}, "Zn 3d": {"electrons_per_atom": 10.0, "centre_eV": -7.32, "lower_mark_eV": -7.7, "upper_mark_eV": -6.7}}, "states_at_the_fermi_level_per_eV_per_atom": 0.88, "mean_states_per_eV_per_atom_in_ranges_from_the_fermi_level": {"−1.5 to 0 eV": 1.9, "−0.3 to 0 eV": 1.17, "0 to 0.3 eV": 0.74, "0 to 1.5 eV": 0.53}, "shares_at_the_fermi_level_percent": {"Ni 3d": 77, "Ir 5d": 13, "the rest": 10}, "states_at_the_fermi_level_per_eV_per_atom_of_its_element": {"Ni 3d": 1.02, "Ir 5d": 1.03, "Zn 3d": 0.012}}, "structure": {"cell": {"a": 8.283, "b": 2.551, "c": 9.967, "beta": 95.12}, "sites": [["Ni", "4i", 0.1393, 0, 0.4309], ["Ni", "4i", 0.2852, 0, 0.1101], ["Ni", "4i", 0.4314, 0, 0.782], ["Ir", "2a", 0, 0, 0], ["Zn", "4i", 0.1451, 0, 0.6741]], "relaxed_in": "r²SCAN", "starting_structure": "a calculated one from the Alexandria database"}, "ground_state": {"method": "r²SCAN", "program": "our DFT code", "energy_above_hull_meV_per_atom": 87, "magnetic_order": "antiferromagnetic", "kind_of_order_is_decided_in_this_method": false}, "notes_on_the_results": {"notes": ["Within 1.5 eV of the Fermi level the density of states, per eV and atom and averaged over about 0.1 eV, is highest (2.43) at −0.65 eV. Within 1.5 eV of the Fermi level it is lowest (0.31) at the upper end of that range.", "The remaining notes are on the crystal's structure and ground state.", "The magnetic order is undecided, since the lowest states are too close to rank with confidence. DFT often gives a metal weak moments that the real one lacks, so this one's may not be real."]}, "run_times": {"this_property": ["Our DFT code, r²SCAN single point with density of states (9 atoms, 784 k-points, 5,103-point k-mesh for the density of states, spin-polarised): 6.4 min on 16 vCPUs (AMD EPYC)."]}}